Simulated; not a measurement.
{"formula": "CsRbFe2Cl8", "space_group": "C2/m", "property": "magnetic ground state among collinear orders", "method": {"name": "r²SCAN+U+rVV10 (U = 2.5 eV on Fe)", "program": "dft", "known_error": "On oxides and halides with a U in our tests, it told rightly whether a magnet has a net moment or is an antiferromagnet in 158 of 184, missed measured ordered moments by 0.3 μB on average, and gave an order to 10 of 11 that really have none. Its competing phases and elements may have used any of our builds. Put on one zero, their energies agreed within 0.13 meV per atom in nine of ten, but about one magnetic run in fifty ended in another state."}, "notes": ["The moments are spins alone, and a site's is that within a sphere whose radius is about 0.4 of its atom's shortest bond.", "A label such as Cl1 counts that element's sites, in the structure's order.", "In our tests on five chlorides and bromides, the gap in r²SCAN with a U was up to 1.5 eV too narrow."], "caution": "Some of these results are doubtful; see the notes after them.", "structure": {"cell": {"a": 9.98, "b": 7.14, "c": 10.941, "beta": 92.08}, "sites": [["Cs", "2a", 0, 0, 0], ["Rb", "2c", 0, 0, 0.5], ["Fe", "4i", 0.4526, 0, 0.7416], ["Cl", "4i", 0.3328, 0, 0.5679], ["Cl", "4i", 0.3425, 0, 0.9135], ["Cl", "8j", 0.0851, 0.2521, 0.7433]], "relaxed_in": "r²SCAN+U+rVV10 (U = 2.5 eV on Fe)", "starting_structure": "a calculated one from the Alexandria database"}, "values": {"magnetic_order": "antiferromagnetic", "kind_of_order_is_decided_in_this_method": true, "net_moment_μB_per_formula_unit": 0.0, "site_moments_μB": {"Fe": [3.9, -3.9], "Cl1": [0.14, -0.14], "Cl2": [0.14, -0.14], "Cl3": [0.14, -0.14]}, "list_of_orders": [{"order": "the ground state's order (spins opposed in none of the Fe–Fe pairs at 5.41 Å, none at 5.70 Å and half at 6.14 Å)", "energy_meV_per_magnetic_atom": -1.7}, {"order": "spins opposed in none of the Fe–Fe pairs at 5.41 Å, all at 5.70 Å and half at 6.14 Å", "energy_meV_per_magnetic_atom": -1.3}, {"order": "spins opposed in all of the Fe–Fe pairs at 5.41 Å, none at 5.70 Å and half at 6.14 Å", "energy_meV_per_magnetic_atom": -1.3}, {"order": "spins opposed in all of the Fe–Fe pairs at 5.41 Å, all at 5.70 Å and half at 6.14 Å", "energy_meV_per_magnetic_atom": -0.8}, {"order": "parallel spins", "energy_meV_per_magnetic_atom": 0}]}, "ground_state": {"method": "r²SCAN+U+rVV10", "program": "dft", "energy_above_hull_meV_per_atom": 33}, "notes_on_the_results": {"notes": ["By their coarse meshes of k-points, the list's energies can be several meV off.", "The crystal's relaxation moved far from the starting structure.", "Spins are parallel out to 5.70 Å, and opposed in half of the Fe–Fe pairs at 6.14 Å and in all at 7.14 Å. The spins form alternating (110) layers, 5.8 Å apart.", "This is the lowest state found from 18 collinear starts. The list's distances and energies, per Fe, are from rougher runs with fewer k-points, on the structure relaxed from parallel spins. With the full k-points, and relaxed only where that promised a gain, this state lies 1.7 meV per Fe below parallel spins. Relaxing this order promised next to no gain, so its structure is the one to which the parallel start relaxed. The list leaves out further states, from +0.1 up."]}}